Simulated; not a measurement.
{"formula": "MgO", "space_group": "Fm-3m", "property": "a dopant's or impurity's charge states, levels and formation energy", "of": {"defect": "interstitial Al"}, "series": ["Guests between the atoms in MgO (Fm-3m)", "Al between the atoms in different crystals"], "results": {"r²SCAN": {"method": {"name": "r²SCAN supercell at one k-point, searched from several starting structures in PBEsol, corrected for its size, and set against HSE06's band edges, with the energies of the states that are stable or nearly so from a larger supercell of 160 atoms", "program": "VASP 6.6.1 for the supercells and the alignment of the band edges, and our DFT code for the host's permittivities, gap in HSE06 and competing phases, with our own scripts for the search, the relaxations and the size correction", "known_error": "As it's run here, against 10 measured levels of interstitials (all in Si or Ge), this method was 0.08 eV off on average, or 7% of the gap (18% at worst), where guessing mid-gap is 27% off. Any that it didn't find in the gap (2) count as at its edge. That passed our mark. The tests of the method as it's run here weren't blind: the calculation, and our rules for which values count, were refined after results on those cases had been seen, though nothing was fitted to them. Formation energies were checked only for 8 interstitial 3d metals in Si, and were 0.43 eV (16%) from measured ones on average, and mostly too low.", "formation_energies": "They are VASP's, all lowered by 0.13 eV, which is our DFT code's difference from it on single points at a charge of +3, each with its own elements. That is because VASP's PAW files here are lighter. At a charge of +1 the shifted energy still lies about 0.11 eV below our DFT code's."}, "values": {"host_band_gap_in_HSE06_eV": 6.54, "stable_charges": [3, 2, 1, 0], "further_charges_may_be_stable": true, "transition_levels": [{"charges": "+3/+2", "above_valence_band_eV": 4.45, "below_conduction_band_eV": 2.09}, {"charges": "+2/+1", "above_valence_band_eV": 4.82, "below_conduction_band_eV": 1.72}, {"charges": "+1/0", "rests_on": "a hydrogen-like model with r²SCAN's band mass", "above_valence_band_eV": 6.49, "below_conduction_band_eV": 0.05, "kind": "shallow donor"}], "formation_energy_with_fermi_level_at_valence_band_top_eV": {"+3": -4.03, "+2": 0.41, "+1": 5.23, "0": 11.72}, "formation_energy_with_fermi_level_in_mid_gap_eV": 5.77, "growth_for_these_energies": {"favours_the_defect": "most", "chemical_potentials_from_elements_at_0_K_eV": {"Al": 0.0}, "in_equilibrium_with": ["elemental Al"]}, "unpaired_electrons": {"+3": 0, "+2": 1, "+1": 0}, "capture_of_a_carrier": {"charge_before": 2, "captures": "hole", "zero_phonon_line_eV": 4.44, "relaxation_energy_eV": 2.55, "mean_phonon_energy_meV": null, "huang_rhys_factor": null, "classical_barrier_to_nonradiative_capture_eV": null, "emission_peak_if_radiative_eV": 1.9, "emission_width_at_300_K_eV": null}}, "bader_charges": {"method": "Bader's partition of r²SCAN's density in our DFT code, on VASP's structures and spins, in units of e. They are usually much smaller than formal charges.", "by_the_cell's_charge": {"+3": {"guest": 2.5, "nearest_neighbours": [{"element": "O", "count": 4, "mean_charge": -1.74, "in_the_perfect_crystal": -1.74}]}, "+2": {"guest": 1.8, "nearest_neighbours": [{"element": "O", "count": 3, "mean_charge": -1.76, "in_the_perfect_crystal": -1.74}]}, "+1": {"guest": 1.21, "nearest_neighbours": [{"element": "O", "count": 3, "mean_charge": -1.79, "in_the_perfect_crystal": -1.74}]}}}, "second_code": {"method": "Our DFT code repeated the stable states in r²SCAN as single points on VASP's structures and spins, with its own PAW files and its own energies of the elements. It then searched each for a lower electronic state, with the spin free and the atoms held. The structures, the band edges, any change in a larger supercell and any hydrogen-like estimate are taken from the first calculation, so those aren't checked.", "levels_above_valence_band": {"(+3/+2)": {"VASP_eV": 4.45, "dft_eV": 4.53, "difference_as_percent_of_the_gap": 1.3}, "(+2/+1)": {"VASP_eV": 4.82, "dft_eV": 4.85, "difference_as_percent_of_the_gap": 0.5}}, "formation_energy_from_the_elements_in_mid_gap": {"VASP_eV": 5.9, "dft_eV": 5.77, "difference_as_percent": -2.1}, "search_by_charge": {"+3": "It found no state more than 0.05 eV lower.", "+2": "It found no state more than 0.05 eV lower.", "+1": "It found no state more than 0.05 eV lower."}}, "g0w0": {"method": "Our DFT code ran G₀W₀ from r²SCAN, without spin–orbit coupling, on the host's own cell, with a k-mesh of 5×5×5, and on the defect's closed shells, with the supercell's 78 sites and one k-point. A closed shell's quasiparticle gives the level with the atoms held, and our own code corrects that for the cell's size, taking its charge as a point. VASP's energy of the relaxation that follows is added where an electron leaves, and subtracted where one arrives. A level that takes several electrons at once is the mean of its steps. These levels weren't converged in the cell's size or checked against measurements, and a d or f level can depend strongly on the functional from which G₀W₀ starts.", "host's_gap_eV": 8.15, "levels": {"(+3/+2)": {"r²SCAN's_level_as_percent_of_HSE06's_gap": 68, "G₀W₀'s_level_above_its_valence_band_eV": 5.41, "as_percent_of_its_gap": 66, "steps": [{"from_charge": 3, "to_charge": 2, "G₀W₀'s_level_with_the_atoms_held_eV": 7.05, "r²SCAN's_relaxation_energy_eV": 1.69, "change_in_a_larger_supercell_eV": 0.05}]}, "(+2/+1)": {"r²SCAN's_level_as_percent_of_HSE06's_gap": 74, "G₀W₀'s_level_above_its_valence_band_eV": 5.56, "as_percent_of_its_gap": 68, "steps": [{"from_charge": 1, "to_charge": 2, "G₀W₀'s_level_with_the_atoms_held_eV": 4.25, "r²SCAN's_relaxation_energy_eV": 1.33, "change_in_a_larger_supercell_eV": -0.02}]}}}}, "HSE06": {"method": {"name": "HSE06 supercell at one k-point, with the atoms relaxed from where r²SCAN left them after a search in PBEsol, and corrected for its size, with r²SCAN's changes of energy in a larger supercell of 160 atoms", "program": "Our DFT code, after the semilocal runs in VASP 6.6.1, with our own scripts for the search, the relaxations and the size correction", "known_error": "As it's run here, against 9 measured levels of interstitials (all in Si or Ge), this method was 0.13 eV off on average, or 12% of the gap (28% at worst), where guessing mid-gap is 26% off. Any that it didn't find in the gap (2) count as at its edge. That missed our pass mark, since it lacked over a fifth of the levels. It gave no value for 1 more. The tests of the method as it's run here weren't blind: the calculation, and our rules for which values count, were refined after results on those cases had been seen, though nothing was fitted to them."}, "values": {"host_band_gap_eV": 6.54, "stable_charges": [3, 2, 1, 0], "further_charges_may_be_stable": true, "transition_levels": [{"charges": "+3/+2", "above_valence_band_eV": 4.46, "below_conduction_band_eV": 2.07}, {"charges": "+2/+1", "above_valence_band_eV": 4.64, "below_conduction_band_eV": 1.9}, {"charges": "+1/0", "rests_on": "a hydrogen-like model with r²SCAN's band mass", "above_valence_band_eV": 6.49, "below_conduction_band_eV": 0.05, "kind": "shallow donor"}], "capture_of_a_carrier": {"charge_before": 2, "captures": "hole", "zero_phonon_line_eV": 4.46, "relaxation_energy_eV": 2.54, "mean_phonon_energy_meV": null, "huang_rhys_factor": null, "classical_barrier_to_nonradiative_capture_eV": null, "emission_peak_if_radiative_eV": 1.92, "emission_width_at_300_K_eV": null}}}, "DD-RSH-CAM": {"method": {"name": "DD-RSH-CAM supercell at one k-point, with the atoms relaxed from where r²SCAN left them after a search in PBEsol, and corrected for its size, with r²SCAN's changes of energy in a larger supercell of 160 atoms", "program": "Our DFT code, after the semilocal runs in VASP 6.6.1, with our own scripts for the search, the relaxations and the size correction", "known_error": "As it's run here, against 9 measured levels of interstitials (all in Si or Ge), this method was 0.23 eV off on average, or 20% of the gap (54% at worst), and mostly too high, where guessing mid-gap is 26% off. Any that it didn't find in the gap (2) count as at its edge. That missed our pass mark, since it lacked over a fifth of the levels. It gave no value for 1 more. The tests of the method as it's run here weren't blind: the calculation, and our rules for which values count, were refined after results on those cases had been seen, though nothing was fitted to them."}, "values": {"host_band_gap_eV": 8.53, "stable_charges": [3, 2, 1, 0], "further_charges_may_be_stable": true, "transition_levels": [{"charges": "+3/+2", "above_valence_band_eV": 6.03, "below_conduction_band_eV": 2.5}, {"charges": "+2/+1", "above_valence_band_eV": 6.07, "below_conduction_band_eV": 2.46}, {"charges": "+1/0", "rests_on": "a hydrogen-like model with r²SCAN's band mass", "above_valence_band_eV": 8.47, "below_conduction_band_eV": 0.05, "kind": "shallow donor"}], "capture_of_a_carrier": {"charge_before": 2, "captures": "hole", "zero_phonon_line_eV": 6.03, "relaxation_energy_eV": 2.85, "mean_phonon_energy_meV": null, "huang_rhys_factor": null, "classical_barrier_to_nonradiative_capture_eV": null, "emission_peak_if_radiative_eV": 3.17, "emission_width_at_300_K_eV": null}}}}, "agreement": "The functionals r²SCAN, HSE06 and DD-RSH-CAM agree that this defect can turn positive (a donor level), and that it is stable at a charge of +3, +2, +1 and 0. A level counts here however deep it is, and needn't dope the crystal. Further charges may be stable in each. Of the levels that can be compared, (+3/+2) differs most: r²SCAN, HSE06 and DD-RSH-CAM put it 68%, 68% and 71% of the way up their gaps, and differ by 3% of the gap. These results aren't independent: the hybrids start from r²SCAN's structures and spins, or from each other's, and try no other charge, and r²SCAN takes HSE06's band edges.", "formation_energy_from_the_elements_in_mid_gap": {"about": "The guest comes from its element at 0 K, and any atom that it replaces returns to its own, so no compound limits their chemical potentials. The Fermi level is in the middle of HSE06's gap, and each method has its own lowest charge there. The elements have r²SCAN's structures and magnetic orders in each method, but for weak moments and moves worth under 0.05 eV, and any change that r²SCAN found in a larger supercell is added in each. Unless it's noted otherwise, the r²SCAN and rev-vdW-DF2 values are VASP's, shifted by our DFT code's difference from it on single points in r²SCAN. The HSE06 value comes from the same code and supercells as its levels, with no dispersion forces. The rev-vdW-DF2 value comes from single points in VASP on r²SCAN's structures and spins, at each charge within 0.5 eV of the lowest in r²SCAN. HSE06's and rev-vdW-DF2's formation energies haven't been checked against measurements.", "r²SCAN": {"program": "VASP, shifted towards our DFT code", "charge": 3, "energy_eV": 5.77}, "HSE06": {"program": "our DFT code", "charge": 3, "energy_eV": 5.85, "by_charge_with_fermi_level_at_valence_band_top_eV": {"+3": -3.96, "+2": 0.5, "+1": 5.14}}, "rev-vdW-DF2": {"program": "VASP, shifted towards our DFT code", "charge": 3, "energy_eV": 6.08}, "agreement": {"on_the_sign": "they agree", "spread_eV": 0.31, "spread_as_percent_of_the_mean_size": 5}}, "explaining_quantities": {"about": "These are for the first supercell, and the charges that came out stable, except those whose energy is only an estimate. Each functional relaxes from the last one's structure, and stops once it's predicted to gain under 8 meV more (16 in r²SCAN, after its first step), so distances may be a few hundredths of an Å off its own minimum, or still the last one's. One k-point can split bonds that should be equal, by as much as 6% for a soft centre in a narrow gap, and so a splitting of that size doesn't show a real distortion. A guest's move off its site may be false too. Orbitals are Kohn–Sham ones at the supercell's one k-point, which misses the band edges, and count from that functional's own valence-band top with no correction for the cell's charge, so they aren't transition levels. The nearest atoms needn't all be bonded.", "host_band_edges_on_r²SCAN's_structure_with_the_mean_potentials_aligned": {"r²SCAN": {"valence_band_top_eV": 0.0, "conduction_band_bottom_eV": 5.66}, "HSE06": {"valence_band_top_eV": -0.84, "conduction_band_bottom_eV": 5.7}}, "host_static_permittivity_in_r²SCAN_principal_values": [9.8, 9.8, 9.8], "r²SCAN": {"moments_and_shares": "within VASP's atomic spheres", "by_charge": {"+3": {"nearest_atoms_Å": {"O": [1.71, 1.71, 1.71, 1.71]}, "largest_move_of_a_host_atom_Å": 0.52, "the_cell's_moment_μB": 0, "highest_filled_orbital": {"eV": -0.4, "percent_on_the_guest": 0}, "lowest_empty_orbital": {"eV": 5.64, "percent_on_the_guest": 3}}, "+2": {"no_atom_moved_in_this_functional": true, "nearest_atoms_Å": {"O": [1.77, 1.77, 1.77], "Mg": [2.29]}, "largest_move_of_a_host_atom_Å": 1.4, "the_cell's_moment_μB": 1, "moment_on_the_guest_μB": 0.2, "highest_filled_orbital": {"eV": 3.03, "percent_on_the_guest": 29}, "lowest_empty_orbital": {"eV": 5.25, "percent_on_the_guest": 20}}, "+1": {"nearest_atoms_Å": {"O": [1.8, 1.8, 1.8], "Mg": [2.24]}, "largest_move_of_a_host_atom_Å": 1.32, "the_cell's_moment_μB": 0, "highest_filled_orbital": {"eV": 3.95, "percent_on_the_guest": 26}, "lowest_empty_orbital": {"eV": 6.43, "percent_on_the_guest": 4}}}}, "HSE06": {"moments_and_shares": "Hirshfeld's and Voronoi's, in our DFT code", "by_charge": {"+3": {"nearest_atoms_Å": {"O": [1.72, 1.72, 1.72, 1.72]}, "largest_move_of_a_host_atom_Å": 0.5, "the_cell's_moment_μB": 0, "highest_filled_orbital": {"eV": -0.42, "percent_on_the_guest": 0}, "lowest_empty_orbital": {"eV": 6.55, "percent_on_the_guest": 4}}, "+2": {"nearest_atoms_Å": {"O": [1.75, 1.75, 1.75], "Mg": [2.29]}, "largest_move_of_a_host_atom_Å": 1.4, "the_cell's_moment_μB": 1, "moment_on_the_guest_μB": 0.35, "highest_filled_orbital": {"eV": 3.44, "percent_on_the_guest": 35}, "lowest_empty_orbital": {"eV": 6.16, "percent_on_the_guest": 24}}, "+1": {"nearest_atoms_Å": {"O": [1.8, 1.8, 1.8], "Mg": [2.23]}, "largest_move_of_a_host_atom_Å": 1.31, "the_cell's_moment_μB": 0, "highest_filled_orbital": {"eV": 4.3, "percent_on_the_guest": 32}, "lowest_empty_orbital": {"eV": 7.35, "percent_on_the_guest": 4}}}}, "DD-RSH-CAM": {"moments_and_shares": "Hirshfeld's and Voronoi's, in our DFT code", "by_charge": {"+3": {"nearest_atoms_Å": {"O": [1.7, 1.7, 1.7, 1.7]}, "largest_move_of_a_host_atom_Å": 0.52, "the_cell's_moment_μB": 0, "highest_filled_orbital": {"eV": -0.42, "percent_on_the_guest": 0}, "lowest_empty_orbital": {"eV": 8.71, "percent_on_the_guest": 3}}, "+2": {"nearest_atoms_Å": {"O": [1.74, 1.74, 1.74], "Mg": [2.31]}, "largest_move_of_a_host_atom_Å": 1.4, "the_cell's_moment_μB": 1, "moment_on_the_guest_μB": 0.36, "highest_filled_orbital": {"eV": 3.92, "percent_on_the_guest": 37}, "lowest_empty_orbital": {"eV": 8.31, "percent_on_the_guest": 22}}, "+1": {"nearest_atoms_Å": {"O": [1.78, 1.79, 1.79], "Mg": [2.25]}, "largest_move_of_a_host_atom_Å": 1.31, "the_cell's_moment_μB": 0, "highest_filled_orbital": {"eV": 4.89, "percent_on_the_guest": 34}, "lowest_empty_orbital": {"eV": 9.39, "percent_on_the_guest": 3}}}}}, "structure": {"host": {"relaxed_in": "r²SCAN", "relaxed_by": "our DFT code", "cell": {"a": 4.204}, "sites": [["Mg", "4a", 0, 0, 0], ["O", "4b", 0.5, 0.5, 0.5]], "starting_structure": "a measured one from the Crystallography Open Database"}, "defect_in_r²SCAN": {"supercell_vectors_Å": [[-6.306, 4.204, 6.306], [-6.306, -6.306, 4.204], [6.306, 4.204, 6.306]], "the_16_nearest_atoms_from_the_guest_by_charge_Å": {"+3": [["O", -0.99, -0.99, -0.98], ["O", 1.0, -0.98, 0.99], ["O", -1.0, 0.99, 0.98], ["O", 0.99, 0.98, -0.99], ["Mg", 1.36, -1.34, -1.35], ["Mg", -1.36, -1.35, 1.34], ["Mg", 1.36, 1.34, 1.34], ["Mg", -1.35, 1.35, -1.34], ["Mg", 1.04, -1.03, 3.2], ["Mg", -1.04, 1.06, 3.2], ["Mg", 1.05, -3.2, 1.05], ["Mg", -1.04, -3.2, -1.03], ["Mg", -1.04, -1.05, -3.2], ["Mg", -1.04, 3.21, 1.03], ["O", -1.07, -1.05, 3.2], ["Mg", 1.04, 1.03, -3.21]], "+2": [["O", 1.66, -0.42, 0.42], ["O", -0.43, 1.66, 0.41], ["O", -0.43, -0.42, -1.66], ["Mg", -1.33, -1.32, 1.31], ["Mg", 1.75, -0.54, -1.75], ["Mg", -0.55, 1.75, -1.75], ["Mg", 1.75, 1.76, 0.53], ["O", 1.59, 1.59, -1.59], ["O", -0.52, -0.51, 2.79], ["O", -0.52, -2.81, 0.52], ["O", -2.81, -0.52, 0.51], ["Mg", -0.52, 1.58, 2.63], ["Mg", 1.57, -0.51, 2.64], ["Mg", 1.57, -2.65, 0.51], ["Mg", -0.52, -2.65, -1.57], ["Mg", -2.66, 1.57, 0.5]], "+1": [["O", -0.36, -0.36, -1.72], ["O", 1.73, -0.35, 0.37], ["O", -0.36, 1.73, 0.37], ["Mg", -1.3, -1.28, 1.29], ["Mg", 1.75, -0.53, -1.74], ["Mg", -0.55, 1.75, -1.74], ["Mg", 1.75, 1.76, 0.53], ["O", 1.62, 1.63, -1.61], ["O", -0.59, -0.57, 2.89], ["O", -0.6, -2.9, 0.6], ["O", -2.91, -0.58, 0.59], ["Mg", -0.54, -2.63, -1.51], ["Mg", -0.53, 1.53, 2.62], ["Mg", 1.51, -2.63, 0.53], ["Mg", 1.52, -0.51, 2.63], ["Mg", -2.65, -0.53, -1.52]]}}}, "notes": {"on all the methods": ["Charges from +3 to +1 were calculated, in a supercell of 78 atoms whose images lie 9.9 Å apart. There, at one mean-value k-point, away from Γ, VASP relaxed 30 defect structures with PBEsol, and then, with r²SCAN, the best at each charge that the defect held. A relaxation stops, often at its first step in the second functional, once it is predicted to gain under 4 meV more in the first or 8 meV in the second (16 after its first step), and that gain is counted. One that runs out of steps may have up to 50 meV left. The size correction (after Kumagai and Oba) uses a static permittivity of 9.8. Of the structures in PBEsol, 20 began from random places, at charges of +3, +2 and +1. Where PBEsol left other forms near the best there, the lowest few were relaxed in r²SCAN too. Last, three in PBEsol began from the best structure of a nearby charge. That stage found no clearly lower state that is counted.", "No run was made at a charge of 0, so a deeper state there isn't ruled out. No run was made at a negative charge, since the search stops where PBEsol shows no level of the defect's own for more electrons, so such a state isn't ruled out. No search was made for a distortion that traps its electron on the host's atoms, and one so light is taken to stay free.", "Only its likeliest places and some random ones were calculated, so a lower one may have been missed.", "A guest that takes a host atom's site, and leaves that atom between the others, can count as this defect too, but the search often misses such forms. The values aren't compared with those of the two as separate defects, which may cost less.", "Only the nearest neighbours are listed, so longer bonds may be left out.", "Every value leaves out spin–orbit coupling, which in r²SCAN hardly changes the host's gap.", "The host was relaxed with its symmetry kept. On a coarser k-mesh that both codes took, VASP's gap with the supercell's PAW files differs from our DFT code's in HSE06 by −0.033 eV (−0.5%), and in DD-RSH-CAM by −0.105 eV (−1.2%). The conduction-band bottom is set by our DFT code's gap, so depths below it from VASP's cells would change by as much against VASP's own.", "DD-RSH-CAM's share of exact exchange comes from the electronic permittivity in r²SCAN, and wasn't made self-consistent. Fitted to the screening in the random-phase approximation on r²SCAN's bands, its inverse range is 1.47 Å⁻¹.", "The search can still miss a lower structure. In 91 settled defects of a random sample, twelve further random starting structures at each charge that they held lowered the least energy at some Fermi level by over 0.1 eV in 11, in r²SCAN's first supercell. The median of those falls was 0.4 eV (17% of the gap), and the largest 1.9 eV. Counting unstable charges too, 27 of 424 states fell by over 0.1 eV. This record's values include no such further random structures.", "To scale any error here, 0.1 eV is 1.5% of this crystal's gap in HSE06. The tests and other runs of ours that the methods' notes cite mostly used earlier builds of the programs."], "on r²SCAN": ["Aligned by the mean electrostatic potential, HSE06's valence-band top lies 0.84 eV below r²SCAN's, and its conduction-band bottom 0.04 eV above r²SCAN's, whose gap is 5.66 eV with the supercell's settings. Unless it is said below, a deep level stays put while those edges move, so its depth changes by that edge's shift.", "With r²SCAN, VASP also relaxed the states that are stable or nearly so in a larger supercell, of 160 atoms whose images lie 12.6 Å apart, and corrected them likewise. That changed their energies by −0.15 eV at +3, −0.10 eV at +2 and −0.12 eV at +1. The results include those changes, while the structures and the relaxation that follows a capture are the first cell's. Any other charge takes the change of the nearest one that was repeated. Counting from the valence-band top, the first cell alone gave (+3/+2) at 4.40 eV; (+2/+1) at 4.84 eV; (+1/0) shallow, about 0.052 eV from the conduction-band bottom by a hydrogen-like model. A still larger cell might move the formation energy by up to as much again, either way.", "The level (+1/0) is shallow: no supercell had that charge, and a hydrogen-like model with a calculated band mass of 0.37 free-electron masses binds it by roughly 0.052 eV.", "At a charge of +3, it has 4 O at 1.71 Å. At a charge of +2, with one unpaired electron and 47% of the atoms' spin on one Al and one Mg, it has 3 O at 1.77 Å, and one Mg atom has moved 1.4 Å away from it. At a charge of +1, it has 3 O at 1.80 Å, and one Mg atom has moved 1.3 Å away from it.", "At a charge of +2 the defect can capture a hole from the valence-band top, which frees 4.44 eV. The atoms then move, by 7.6 amu^½ Å in mass-weighted distance, and give 2.55 eV to phonons, so the emission peaks at 1.90 eV. Of that relaxation, 0.30 eV is the correction for the cell's size, mostly for the ions' polarisation beyond it. The motion and its forces are only those within the cell. Any error in HSE06's gap passes into these energies. So this capture's relaxation probably includes a step from one well to another, which one pair of parabolas doesn't describe, and no phonon energy, Huang–Rhys factor, barrier or width is given. The hole is taken from its band's edge, though by this method it first traps itself in this crystal, by 0.33 eV, which would lower the zero-phonon line by as much. In our tests of an earlier version of this method in GaN, emission peaks were 0.15 to 0.9 eV too low, or 4 to 26% of its gap.", "With the Fermi level less than 1.34 eV above the valence-band top its energy is below zero, so it would form until it had pushed the Fermi level back.", "The size correction reaches 2.8 eV in the first supercell, so the energy at a charge of +3 is less sure. HSE06 often makes so wide a gap too narrow, by a few tenths of an eV or, in the widest, by over 2 eV, so levels may lie further from one edge or both than is given, and one just inside the true gap may be missed. The edges' error also passes into the formation energies of charged states, and of those with a shallow or localised carrier.", "The chemical potentials rest on energies at 0 K in r²SCAN, by our DFT code, of the elements, the host and any competing phases, each relaxed within its symmetry and searched for lower magnetic states in small cells. Those phases were picked from lists of known and predicted crystals by earlier calculations and learned potentials' estimates, so one may have been missed. Unmeasured cells that seem to be only the host with a little of the guest weren't counted."], "on HSE06": ["Our DFT code then relaxed the perfect cell and three of the defect's structures in HSE06, on the same lattice. The perfect cell's atoms hardly moved. The valence-band top is the perfect cell's highest level, moved by HSE06's step from its k-point to the true top, and the gap of 6.5 eV is HSE06's by our DFT code.", "At each structure's end our DFT code searched for a lower electronic state, with the net spin free. The atoms were held in that search, so it can miss a state that is lower only once they have moved. For the states that count it found none more than 0.03 eV lower.", "With r²SCAN, VASP also relaxed the states that are stable or nearly so in a larger supercell, of 160 atoms whose images lie 12.6 Å apart, and corrected them likewise. That changed their energies by −0.15 eV at +3, −0.10 eV at +2 and −0.12 eV at +1. HSE06 wasn't run in that cell, and its energies at those charges are given the same changes. Any other charge takes the change of the nearest one that was repeated.", "As the Fermi level rises through the gap, the defect's charge goes from +3 to +2, then +1, then 0. (+3/+2) lies 4.46 eV above the valence-band top and 2.07 eV below the conduction-band bottom. (+2/+1) lies 4.64 eV above the valence-band top and 1.90 eV below the conduction-band bottom. (+1/0) is shallow: no supercell had that charge, and a hydrogen-like model with a calculated band mass of 0.37 free-electron masses binds it by roughly 0.052 eV. No negative state was found to be stable in the gap.", "Counting from the valence-band top, the study from r²SCAN's energies, in the same gap, has (+3/+2) at 4.44 eV; (+2/+1) at 4.82 eV; (+1/0) shallow, about 0.052 eV from the conduction-band bottom by a hydrogen-like model.", "At a charge of +3, it has 4 O at 1.72 Å. At a charge of +2, with one unpaired electron and 53% of the atoms' spin on one Al and one Mg, it has 3 O at 1.75 Å, and one Mg atom has moved 1.4 Å away from it. At a charge of +1, it has 3 O at 1.80 Å, and one Mg atom has moved 1.3 Å away from it.", "The defect's own relaxation in HSE06 gained 0.00 eV at +3, 0.01 eV at +2 and 0.01 eV at +1.", "At a charge of +2 the defect can capture a hole from the valence-band top, which frees 4.46 eV. The atoms then move, by 7.6 amu^½ Å in mass-weighted distance, and give 2.54 eV to phonons, so the emission peaks at 1.92 eV. Of that relaxation, 0.24 eV is the correction for the cell's size, mostly for the ions' polarisation beyond it. The motion and its forces are only those within the cell. Any error in HSE06's gap passes into these energies. So this capture's relaxation probably includes a step from one well to another, which one pair of parabolas doesn't describe, and no phonon energy, Huang–Rhys factor, barrier or width is given. This hybrid's light, as it's calculated here, wasn't checked against measurement.", "A shallow level's depth isn't the hybrid's own, since the model takes the mass and permittivity that the study in r²SCAN used. The charge +2 is stable by only 0.09 eV, which is within this method's error, so it may not be stable at all. HSE06 often makes so wide a gap too narrow, by a few tenths of an eV or, in the widest, by over 2 eV, so levels may lie further from one edge or both than is given, and one just inside the true gap may be missed."], "on DD-RSH-CAM": ["Our DFT code then relaxed the perfect cell and three of the defect's structures in DD-RSH-CAM, on the same lattice. The perfect cell's atoms hardly moved. The valence-band top is the perfect cell's highest level, moved by DD-RSH-CAM's step from its k-point to the true top, and the gap of 8.5 eV is DD-RSH-CAM's by our DFT code. DD-RSH-CAM's share of exact exchange falls from 100% at short range to 33% at long range, which is the inverse of the crystal's electronic permittivity, and is half way between at 0.3 Å.", "At each structure's end our DFT code searched for a lower electronic state, with the net spin free. The atoms were held in that search, so it can miss a state that is lower only once they have moved. For the states that count it found none more than 0.03 eV lower.", "With r²SCAN, VASP also relaxed the states that are stable or nearly so in a larger supercell, of 160 atoms whose images lie 12.6 Å apart, and corrected them likewise. That changed their energies by −0.15 eV at +3, −0.10 eV at +2 and −0.12 eV at +1. DD-RSH-CAM wasn't run in that cell, and its energies at those charges are given the same changes. Any other charge takes the change of the nearest one that was repeated.", "As the Fermi level rises through the gap, the defect's charge goes from +3 to +2, then +1, then 0. (+3/+2) lies 6.03 eV above the valence-band top and 2.50 eV below the conduction-band bottom. (+2/+1) lies 6.07 eV above the valence-band top and 2.46 eV below the conduction-band bottom. (+1/0) is shallow: no supercell had that charge, and a hydrogen-like model with a calculated band mass of 0.37 free-electron masses binds it by roughly 0.052 eV. No negative state was found to be stable in the gap.", "Counting from the valence-band top, the study from r²SCAN's energies, in HSE06's gap of 6.5 eV, has (+3/+2) at 4.44 eV; (+2/+1) at 4.82 eV; (+1/0) shallow, about 0.052 eV from the conduction-band bottom by a hydrogen-like model. That puts (+3/+2) 2.09 eV and (+2/+1) 1.72 eV below HSE06's conduction-band bottom.", "At a charge of +3, it has 4 O at 1.70 Å. At a charge of +2, with one unpaired electron and 54% of the atoms' spin on one Al and one Mg, it has 3 O at 1.74 Å, and one Mg atom has moved 1.4 Å away from it. At a charge of +1, it has 3 O at 1.79 Å, and one Mg atom has moved 1.3 Å away from it.", "The defect's own relaxation in DD-RSH-CAM gained 0.01 eV at +3, 0.05 eV at +2 and 0.03 eV at +1.", "At a charge of +2 the defect can capture a hole from the valence-band top, which frees 6.03 eV. The atoms then move, by 7.5 amu^½ Å in mass-weighted distance, and give 2.85 eV to phonons, so the emission peaks at 3.17 eV. Of that relaxation, 0.37 eV is the correction for the cell's size, mostly for the ions' polarisation beyond it. The motion and its forces are only those within the cell. Any error in DD-RSH-CAM's gap passes into these energies. So this capture's relaxation probably includes a step from one well to another, which one pair of parabolas doesn't describe, and no phonon energy, Huang–Rhys factor, barrier or width is given. This hybrid's light, as it's calculated here, wasn't checked against measurement.", "A shallow level's depth isn't the hybrid's own, since the model takes the mass and permittivity that the study in r²SCAN used. The charge +2 is stable by only 0.02 eV, which is within this method's error, so it may not be stable at all. In our tests on oxides of Zn, Cd or main-group metals, DD-RSH-CAM's gap was usually wider than the measured one, in nine of them by 0.7 eV on average. So this gap may be too wide, and levels may lie nearer one edge or both than is given."]}, "run_times": ["HSE06 single point, with a search for lower states, in our DFT code (78 atoms): 170 s on 8 vCPUs (AMD EPYC).", "HSE06 relaxation, with a search for lower states, in our DFT code (78 atoms): 87 s on 8 vCPUs (AMD EPYC).", "HSE06 band edges of the host in our DFT code (2 atoms): 5 s on 16 vCPUs (AMD EPYC).", "HSE06 relaxation, with a search for lower states, in our DFT code, 3 runs (79 atoms): 13 to 16 s each on one H200.", "DD-RSH-CAM single point, with a search for lower states, in our DFT code (78 atoms): 275 s on 8 vCPUs (AMD EPYC).", "DD-RSH-CAM relaxation, with a search for lower states, in our DFT code (78 atoms): 150 s on 8 vCPUs (AMD EPYC).", "DD-RSH-CAM band edges of the host in our DFT code (2 atoms): 6 s on 16 vCPUs (AMD EPYC).", "DD-RSH-CAM relaxation, with a search for lower states, in our DFT code, 3 runs (79 atoms): 19 to 26 s each on one H200.", "HSE06 single point, with a search for lower states, in our DFT code (79 atoms): 9 s on one H200.", "DD-RSH-CAM single point, with a search for lower states, in our DFT code (79 atoms): 12 s on one H200.", "HSE06 single point of a reference in our DFT code (1 atoms): 11 s on 8 vCPUs (AMD EPYC).", "r²SCAN single point, with a search for lower states, in our DFT code, 4 runs (78 to 79 atoms): 35 to 75 s each on 8 vCPUs (AMD EPYC, Intel Xeon).", "r²SCAN single point of a reference in our DFT code (1 atoms): 3 s on 8 vCPUs (AMD EPYC).", "G₀W₀ of the host in our DFT code (2 atoms): 4 s on 32 vCPUs (AMD EPYC).", "G₀W₀ of a doped supercell in our DFT code, 2 runs (79 atoms): 66 to 275 s each on 16 vCPUs (AMD EPYC, Intel Xeon)."]}